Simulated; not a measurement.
{"formula": "AuGaS2", "space_group": "Cc", "property": "Mössbauer parameters", "of": {"nucleus": "197Au"}, "method": {"name": "r²SCAN", "program": "dft", "known_error": "Those of linear gold(I) were 11 to 38% too small, and those of square-planar gold(III) up to 1.9 mm/s off, most of all where the measured one is near zero."}, "notes": ["Spin–orbit coupling is left out, which can move the gradients at and beside Au. In our tests it moved some heavy elements' by next to nothing, and Bi's in Bi₂Se₃ by over half.", "The remaining notes are on the crystal's structure and ground state.", "The gap in r²SCAN is typically 20 to 30% too narrow, by our tests.", "With spin–orbit coupling a gap in r²SCAN is usually too narrow, so it needn't be nearer the real one than the gap without."], "caution": "The crystal's structure or ground state is in some doubt; see the notes after the results.", "structure": {"cell": {"a": 8.648, "b": 8.611, "c": 6.265, "beta": 131.18}, "sites": [["Au", "4a", 0, 0.0125, 0], ["Ga", "4a", 0.0865, 0.3797, 0.4597], ["S", "4a", 0.1691, 0.38, 0.1793], ["S", "4a", 0.2568, 0.1706, 0.7707]], "relaxed_in": "r²SCAN", "starting_structure": "a calculated one from the Alexandria database"}, "values": {"sites": {"Au": {"isomer_shift_mm_per_s": null, "quadrupole_splitting_mm_per_s": -4.92, "Vzz_1e21_V_per_m2": -45.8, "asymmetry": 0.28, "Vzz_axis": "towards a neighbouring S"}}}, "ground_state": {"method": "r²SCAN", "program": "dft", "energy_above_hull_meV_per_atom": 34, "magnetic_order": "none"}, "notes_on_the_results": {"notes": ["The parameters are for atoms at rest. Velocities are for the γ ray of 77.3 keV. The splitting has the sign of eQVzz, for the ground level's tabulated quadrupole moment Q of +547 mb (Stone, IAEA, INDC(NDS)-0833, 2021).", "At Au the isomer shift comes out as +1.37 mm/s.", "By Löwdin's projections in the DFT code, Au's d orbitals hold 9.69 electrons, and dxy + dx²−y² − (dxz + dyz)/2 − dz² is +0.21, with z along the axis of Vzz. These counts move charge from anions to cations, so they compare only between sites with like neighbours, and to about 0.03 electron. A positive imbalance makes Vzz more positive, but uneven p orbitals, which aren't counted, often outweigh it.", "The isomer shift is against a source in Pt, from the density at the nucleus by a straight line that is fitted to the measured shifts of 12 sites. It misses those by nearly a fifth of their range, so the shift isn't given as a value.", "The remaining notes are on the crystal's structure and ground state.", "Learned potentials relaxed some other structures of this formula and put them higher, and DFT didn't calculate them, so one may still be lower."]}, "run_times": {"this_property": ["r²SCAN single point with electric field gradients (8 atoms, 6×6×6 k-mesh): 13 s on 4 vCPUs (Intel Xeon).", "r²SCAN single point (8 atoms, 6×6×6 k-mesh): 25 s on 4 vCPUs (AMD EPYC).", "Together these used 2.5 vCPU-minutes."]}}